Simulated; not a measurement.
{"formula": "NbMnCo2", "space_group": "Fm-3m", "property": "plasma frequency and Fermi velocity", "method": {"name": "r²SCAN", "program": "The DFT code and BoltzTraP2 26.3.1", "known_error": "In our tests on 28 metals, its plasma frequencies missed the measured ones by 13% in the median and were mostly too high, most of all in the magnets Fe and FeSn, at 1.7 and 2.6 times the measured."}, "notes": ["BoltzTraP2 interpolated the bands from 328 irreducible k-points. The sums over the Fermi surface are at 300 K, without spin–orbit coupling. The plasma frequency is Drude's, unscreened. All electrons are taken to have one mean free path λ, which isn't calculated. Correlations that make electrons heavier are left out.", "These are the figures of the magnetic order that is given, and can change much with that order.", "The remaining notes are on the crystal's structure and ground state.", "r²SCAN can give a metal moments that are too large, or that the real one lacks, and can choose the wrong order."], "values": {"plasma_frequency_eV": 3.89, "rms_fermi_velocity_1e5_m_per_s": 3.88, "resistivity_times_mean_free_path_1e-16_ohm_m2": 13.8, "spin_polarisation_of_current_percent": 81}, "structure": {"cell": {"a": 5.963}, "sites": [["Nb", "4a", 0, 0, 0], ["Mn", "4b", 0.5, 0.5, 0.5], ["Co", "8c", 0.25, 0.25, 0.25]], "relaxed_in": "r²SCAN", "starting_structure": "a calculated one from the Alexandria database"}, "ground_state": {"method": "r²SCAN", "program": "dft", "energy_above_hull_meV_per_atom": 0, "magnetic_order": "ferromagnetic"}, "notes_on_the_results": {"notes": ["The mean plasma frequency is 3.70 eV for the majority spin and 1.21 eV for the minority spin, which add in squares. In these sums the two spins have 0.48 and 0.03 states per eV and atom, with root-mean-square velocities of 3.78 and 5.29 × 10⁵ m/s. With one relaxation time, the current's spin polarisation is 81%, in favour of the majority spin."]}, "run_times": {"this_property": ["r²SCAN single point with band energies, 5 runs (4 atoms, 16×16×16 k-mesh, spin-polarised): from 12 s (bands at 145 k-points) to 23 s (bands at 320 k-points) on 4 vCPUs (AMD EPYC), summing to 93 s.", "BoltzTraP2, band interpolation and Boltzmann transport, 3 runs (4 atoms, 7 bands): from 8 s (145 irreducible k-points) to 13 s (328 irreducible k-points) on 4 vCPUs (AMD EPYC), summing to 30 s.", "Together these used 8.2 vCPU-minutes."]}}